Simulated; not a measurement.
{"series": "Loss of H from TiHₙCp₄₋ₙ as a radical, in the gas", "what_changes": "the number of H ligands, n", "about": "These values are gathered from the members' own records, and the series may have further members that aren't given here. A pair of members is compared in the methods that have both. The methods disagree on it if two put it in opposite orders, each by more than any stated margin, and it's otherwise too close to tell if one is within that margin. Signs are counted likewise. A percentage is null where the mean size is within the margin. Agreement between methods doesn't show that they're right.", "quantities": [{"quantity": "the reaction's enthalpy at 298 K, in kJ/mol", "methods_and_checks": ["Single points, in Gaussian bases, on PBE0-D3(BJ) structures, with shared vibrational and spin–orbit terms. CCSD(T) is in a triple-zeta basis, with MP2's correction to quadruple zeta. A member may never have been made. The check that follows covers only the members that are marked as within it. On 30 measured transition metals' bond enthalpies (nearly all to F, Cl or methyl, and none of them to Zr or Hf), ωB97M-V is off by a mean of 18 kJ/mol (4.8%), and passes the marks that were set beforehand."], "members": [{"member": "TiCp2H2", "ωB97M-V": 213.9, "PBE0-D3(BJ)": 210.4, "r²SCAN-D4": 228.9, "ωB97M(2)": 232.7, "CCSD(T)": 238.7}, {"member": "TiCpH3", "ωB97M-V": 227.2, "PBE0-D3(BJ)": 224.2, "r²SCAN-D4": 246.8, "ωB97M(2)": 237.3, "CCSD(T)": 245.3}, {"member": "TiH4", "ωB97M-V": 224.4, "PBE0-D3(BJ)": 218.7, "r²SCAN-D4": 241.4, "ωB97M(2)": 223.3, "CCSD(T)": 235.5}], "agreement": {"margin": 4.0, "all methods": {"on_each_member's_sign": {"agree": 3, "disagree": 0}, "on_each_pair's_order": {"agree": 1, "disagree": 1, "too_close_to_tell": 1}}, "PBE0-D3(BJ) against ωB97M-V": {"on_each_member's_sign": {"agree": 3, "disagree": 0}, "on_each_pair's_order": {"agree": 2, "disagree": 0, "too_close_to_tell": 1}, "mean_difference": -4.07, "mean_absolute_difference_as_percent_of_the_mean_size": 1.8, "mean_absolute_difference_in_changes_between_members_as_percent_of_their_mean_size": 20.3}, "r²SCAN-D4 against ωB97M-V": {"on_each_member's_sign": {"agree": 3, "disagree": 0}, "on_each_pair's_order": {"agree": 2, "disagree": 0, "too_close_to_tell": 1}, "mean_difference": 17.2, "mean_absolute_difference_as_percent_of_the_mean_size": 7.8, "mean_absolute_difference_in_changes_between_members_as_percent_of_their_mean_size": 34.6}, "ωB97M(2) against ωB97M-V": {"on_each_member's_sign": {"agree": 3, "disagree": 0}, "on_each_pair's_order": {"agree": 1, "disagree": 1, "too_close_to_tell": 1}, "mean_difference": 9.27, "mean_absolute_difference_as_percent_of_the_mean_size": 4.5, "mean_absolute_difference_in_changes_between_members_as_percent_of_their_mean_size": 149.6}, "CCSD(T) against ωB97M-V": {"on_each_member's_sign": {"agree": 3, "disagree": 0}, "on_each_pair's_order": {"agree": 1, "disagree": 0, "too_close_to_tell": 2}, "mean_difference": 18.0, "mean_absolute_difference_as_percent_of_the_mean_size": 8.1, "mean_absolute_difference_in_changes_between_members_as_percent_of_their_mean_size": 103.0}}}, {"quantity": "the length of the bond that breaks, in Å", "methods_and_checks": ["Relaxed in PBE0-D3(BJ), in the DFT code. On 33 measured gas-phase bond lengths, PBE0-D3(BJ) is off by a mean of 0.009 Å (0.5%), and passes the marks that were set beforehand."], "members": [{"member": "TiCp2H2", "PBE0-D3(BJ)": 1.702}, {"member": "TiCpH3", "PBE0-D3(BJ)": 1.711}, {"member": "TiH4", "PBE0-D3(BJ)": 1.694}]}]}